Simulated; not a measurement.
{"material": "amorphous SiO₂/largely crystalline HfO₂ with an oxide layer of Th, at 10.9×10¹⁴ cations/cm²", "family": "thinner and thicker dipole layers between amorphous silica and largely crystalline hafnia", "design": {"dopant": "Th", "codopant": null, "share": 50, "cations": 12}, "added_cations_1e14_per_cm2": {"Th": 10.88}, "method": "Learned potentials made this structure. NEP89 quenched the two films, and PET-MAD relaxed them, and then, with every mass set to 25 u, melted the middle of the stack at 5000 K, held it at 3200 K for 4.5 ps, cooled it to 1400 K in 9 ps and then to 100 K, and relaxed it. r²SCAN at 500 eV (PAW, Γ point, dipole correction) then relaxed it for up to 12 steps, towards 0.12 eV/Å. Atoms tagged 0 stayed where the potentials put them, and those tagged 2 moved as one body. The undoped stacks' and crystalline oxides' values were calculated beforehand in the DFT code, with the same PAW files. A threshold shift is the vacuum step of a blank, which is the same stack with a layer of HfO₂, less this stack's. The blank's layer has as many cations as this one. What HSE06 adds to the blank is taken from a blank with eight. No cell was tested for whether bonds still join the silica to the hafnia.", "check_against_measurements": "At this dose the method failed its check. With La, Al and Y, mean shifts from the blank were 0.37 V off, where predicting no shift gives 0.29, though the three came out in the measured order. From the stack with no layer, which wasn't the check's zero, they were 0.20 V off. The measured values were interpolated or scaled from other doses, and the other elements and quantities are unchecked at this one. No measured shift was compared for Th.", "limits": "There is no silicon channel, gate metal or fixed charge, and the layer was put at the interface by hand. The potentials have no explicit long-range electrostatics. PET-MAD's energies favour large dipoles more than r²SCAN's do, so it probably exaggerates differences between layers. The slab's free faces can set its gap. The melt's height is fixed by an assumed volume for each oxide, which the added thickness mostly repeats.", "note": "This is one small glass. Its step scatters from glass to glass by 0.6 to 1.2 V, depending on the layer, so only the mean of many is a prediction. A state's shares are as the DFT code divides it among the atoms, and another division would give other shares.", "zero_of_the_shifts": "The blank only adds HfO₂ to HfO₂, which should shift nothing, yet its vacuum step lies 0.41 ± 0.05 V from that of the stack with no layer, for an unknown cause. So the zero of these shifts is unsure by about that much, and those from the blank were mostly more negative than the measured ones.", "threshold_shift_of_all_cells_V": {"mean": -0.515, "standard_error": 0.069, "cells": 127, "mean_from_the_stack_with_no_layer": -0.105}, "r2SCAN": {"vacuum_step_hafnia_less_silica_eV": -1.026, "slab_gap_eV": 4.477, "highest_filled_state_shares": {"O": 0.89, "Si": 0.0, "Hf": 0.01, "Th": 0.09}, "lowest_empty_state_shares": {"O": 0.38, "Si": 0.03, "Hf": 0.28, "Th": 0.31}, "threshold_shift_V": -0.813, "largest_force_left_eV_per_angstrom": 0.068, "dopants": {"Th": {"effective_coordination_number": 5.79, "oxygen_bond_angstrom": 2.344, "share_of_its_oxygens_on_Si": 0.38, "share_of_its_oxygens_on_Hf": 0.43}}, "Si_O_Si_bridges": 40, "oxygens_on_one_Si": 16, "O_O_bonds": 0}, "structure_from_the_learned_potentials": {"cell_angstrom": [10.5, 10.5, 31.0], "elements": "O O O O O Si Si O O O O O O O Si O O Si O O O Si Si Si Si O O Si O O O Si O Si O O O O O O O Si O O O Si O Si O O Si Si O O Si O Si O O Si Si O O O Si O Si O O Si O Si O O O O Hf Hf O Hf Hf O O O O O O O O Hf O O Hf Hf O Hf O Hf Hf O O O Hf O Hf Hf O Hf O Hf O O O O Hf O Hf Hf O Hf O Hf O Hf O O O O O O O O O O O O O O O Hf Hf Hf O O O O Th Th O O Th O O O O O O O O Th O Th Th O O Th O Th O Th O Th O Th O O Th O O O", "tags": "000100001100000111100001011101001111100100100110101111101101001110011110211212212211111222212122211111211222112122121222111211122212112221212112111111111111111111111111111111111111", "positions_angstrom": [[8.595, 2.858, 5.062], [7.49, 2.323, 7.372], [4.572, 2.184, 7.656], [8.411, 5.383, 17.025], [8.938, 7.068, 8.313], [7.246, 3.088, 5.963], [4.482, 1.883, 6.067], [7.182, 4.684, 6.245], [7.732, 1.067, 20.142], [6.96, 7.737, 10.373], [0.291, 10.341, 7.726], [3.583, 8.041, 5.61], [9.866, 8.601, 6.02], [5.073, 6.066, 6.174], [10.054, 2.414, 5.664], [3.418, 0.706, 9.621], [4.359, 8.532, 10.081], [4.792, 1.456, 9.056], [5.318, 3.138, 12.812], [5.875, 2.416, 5.383], [7.478, 7.368, 6.212], [3.532, 6.531, 6.214], [8.811, 2.454, 8.294], [9.338, 4.989, 15.721], [6.568, 6.095, 6.748], [8.756, 5.869, 10.425], [1.441, 10.434, 11.538], [4.04, 3.775, 13.6], [2.935, 6.519, 7.734], [3.344, 5.002, 9.848], [10.207, 0.818, 5.326], [3.209, 9.513, 6.197], [3.209, 4.625, 12.443], [10.467, 9.759, 11.671], [2.284, 6.811, 11.582], [4.063, 9.948, 14.035], [8.961, 1.139, 9.202], [2.65, 5.409, 5.4], [6.499, 6.269, 8.369], [9.064, 3.72, 9.259], [4.184, 0.282, 5.822], [2.167, 3.931, 5.941], [0.78, 5.464, 9.261], [8.343, 9.506, 7.839], [10.048, 2.59, 7.274], [7.765, 6.699, 9.397], [5.432, 2.465, 10.136], [9.527, 10.202, 8.736], [10.426, 2.566, 14.087], [0.786, 3.398, 5.238], [3.443, 5.741, 11.287], [2.86, 10.303, 15.082], [9.884, 9.443, 10.15], [5.488, 10.487, 8.734], [9.986, 4.795, 10.053], [2.064, 4.099, 7.576], [4.033, 9.757, 9.083], [2.398, 8.801, 15.543], [1.741, 9.798, 5.602], [5.442, 10.098, 13.146], [8.673, 8.107, 7.044], [3.147, 9.31, 7.8], [10.454, 8.436, 12.683], [9.715, 6.301, 14.79], [5.483, 7.848, 11.038], [3.262, 2.797, 5.536], [2.335, 5.307, 8.646], [4.938, 6.364, 11.431], [6.748, 10.467, 13.942], [5.862, 2.113, 11.672], [9.724, 0.499, 12.464], [0.245, 10.005, 6.136], [4.036, 2.76, 25.872], [5.145, 2.779, 22.267], [0.688, 6.287, 18.447], [1.594, 2.759, 25.932], [9.158, 0.976, 21.732], [2.744, 4.508, 25.506], [9.244, 8.008, 23.918], [4.818, 8.192, 18.009], [0.155, 6.258, 24.408], [9.284, 9.763, 25.868], [5.144, 6.266, 22.192], [2.698, 1.229, 19.938], [2.584, 2.779, 21.886], [6.37, 2.576, 18.509], [1.439, 0.32, 14.432], [9.284, 2.762, 25.87], [6.842, 2.76, 25.925], [2.743, 1.008, 25.505], [6.524, 1.011, 24.107], [7.856, 7.038, 20.954], [7.99, 4.51, 25.499], [3.709, 4.488, 21.791], [1.594, 9.756, 25.931], [0.157, 2.76, 24.402], [9.246, 1.016, 23.914], [1.214, 2.764, 20.32], [3.747, 0.987, 21.814], [0.026, 1.096, 20.19], [4.18, 3.582, 17.291], [5.542, 8.591, 12.484], [2.743, 8.007, 25.508], [5.194, 1.045, 20.393], [1.144, 6.235, 20.554], [5.405, 6.26, 24.398], [6.519, 4.511, 24.108], [7.99, 8.009, 25.5], [8.027, 9.116, 19.266], [6.495, 2.778, 20.606], [3.996, 1.011, 23.92], [2.552, 7.685, 20.086], [6.843, 6.261, 25.923], [4.036, 9.763, 25.877], [9.208, 8.194, 21.871], [3.995, 8.014, 23.921], [3.746, 8.02, 21.758], [7.993, 1.011, 25.497], [1.272, 1.009, 24.116], [0.159, 9.758, 24.401], [10.24, 6.244, 22.229], [9.132, 4.348, 21.813], [10.408, 9.822, 22.276], [5.406, 2.76, 24.399], [9.275, 0.352, 15.455], [2.577, 6.209, 22.086], [10.423, 4.438, 20.305], [1.27, 4.511, 24.12], [1.596, 6.258, 25.938], [4.039, 6.26, 25.874], [7.887, 9.758, 21.953], [6.844, 9.761, 25.926], [6.323, 6.622, 18.452], [2.661, 9.762, 21.677], [9.241, 4.516, 23.915], [3.992, 4.514, 23.918], [9.284, 6.259, 25.879], [7.937, 2.677, 22.063], [1.272, 8.004, 24.119], [6.484, 9.859, 20.489], [5.405, 9.761, 24.402], [6.181, 6.109, 20.4], [10.433, 2.742, 22.218], [6.521, 8.011, 24.109], [0.271, 4.324, 16.199], [8.896, 8.482, 16.793], [8.787, 7.132, 18.507], [7.963, 0.424, 17.583], [1.588, 2.782, 18.221], [5.871, 10.096, 18.308], [8.182, 1.76, 13.937], [7.602, 4.573, 20.438], [5.142, 0.665, 11.957], [6.725, 1.891, 15.986], [5.058, 4.388, 20.269], [4.649, 4.78, 14.74], [5.36, 8.302, 16.115], [3.18, 0.886, 16.213], [10.391, 7.952, 20.229], [4.224, 1.376, 18.146], [3.642, 6.673, 17.145], [1.467, 9.713, 19.553], [2.216, 4.933, 17.546], [7.43, 2.113, 11.874], [5.146, 9.752, 22.243], [0.547, 1.899, 16.333], [8.266, 3.967, 15.0], [4.0, 7.181, 14.898], [5.217, 8.106, 20.226], [0.584, 6.199, 12.905], [2.006, 6.296, 14.545], [10.462, 8.966, 15.393], [9.249, 2.11, 17.511], [1.252, 1.862, 12.568], [0.108, 4.295, 11.482], [0.574, 10.159, 17.322], [6.385, 3.911, 16.676], [2.431, 4.648, 19.981], [3.363, 9.576, 18.34], [2.941, 2.642, 13.936]]}, "structure_after_r2SCAN": {"cell_angstrom": [10.5, 10.5, 31.0], "elements": "O O O O O Si Si O O O O O O O Si O O Si O O O Si Si Si Si O O Si O O O Si O Si O O O O O O O Si O O O Si O Si O O Si Si O O Si O Si O O Si Si O O O Si O Si O O Si O Si O O O O Hf Hf O Hf Hf O O O O O O O O Hf O O Hf Hf O Hf O Hf Hf O O O Hf O Hf Hf O Hf O Hf O O O O Hf O Hf Hf O Hf O Hf O Hf O O O O O O O O O O O O O O O Hf Hf Hf O O O O Th Th O O Th O O O O O O O O Th O Th Th O O Th O Th O Th O Th O Th O O Th O O O", "tags": "000100001100000111100001011101001111100100100110101111101101001110011110211212212211111222212122211111211222112122121222111211122212112221212112111111111111111111111111111111111111", "positions_angstrom": [[8.595, 2.858, 5.062], [7.49, 2.323, 7.372], [4.572, 2.184, 7.656], [8.541, 5.364, 16.872], [8.938, 7.068, 8.313], [7.246, 3.088, 5.963], [4.482, 1.883, 6.067], [7.182, 4.684, 6.245], [7.818, 1.084, 19.936], [6.989, 7.749, 10.364], [0.291, 10.341, 7.726], [3.583, 8.041, 5.61], [9.866, 8.601, 6.02], [5.073, 6.066, 6.174], [10.054, 2.414, 5.664], [3.444, 0.708, 9.617], [4.381, 8.515, 10.043], [4.816, 1.448, 9.039], [5.257, 3.106, 12.712], [5.875, 2.416, 5.383], [7.478, 7.368, 6.212], [3.532, 6.531, 6.214], [8.811, 2.454, 8.294], [9.427, 4.99, 15.544], [6.568, 6.095, 6.748], [8.773, 5.868, 10.417], [1.486, 10.393, 11.414], [4.035, 3.79, 13.535], [2.935, 6.519, 7.734], [3.352, 4.957, 9.823], [10.207, 0.818, 5.326], [3.209, 9.513, 6.197], [3.191, 4.651, 12.389], [10.516, 9.734, 11.599], [2.356, 6.852, 11.487], [4.147, 10.097, 13.907], [8.98, 1.146, 9.203], [2.65, 5.409, 5.4], [6.499, 6.269, 8.369], [9.043, 3.749, 9.217], [4.184, 0.282, 5.822], [2.167, 3.931, 5.941], [0.779, 5.49, 9.236], [8.343, 9.506, 7.839], [10.048, 2.59, 7.274], [7.774, 6.696, 9.394], [5.462, 2.502, 10.059], [9.527, 10.202, 8.736], [10.482, 2.562, 13.928], [0.786, 3.398, 5.238], [3.483, 5.749, 11.232], [2.914, 10.358, 14.921], [9.881, 9.392, 10.106], [5.496, 10.477, 8.7], [9.988, 4.794, 10.014], [2.064, 4.099, 7.576], [4.044, 9.756, 9.075], [2.495, 8.853, 15.382], [1.741, 9.798, 5.602], [5.528, 10.117, 13.033], [8.673, 8.107, 7.044], [3.147, 9.31, 7.8], [10.502, 8.424, 12.616], [9.769, 6.321, 14.629], [5.502, 7.836, 11.001], [3.262, 2.797, 5.536], [2.335, 5.307, 8.646], [4.99, 6.334, 11.369], [6.866, 10.439, 13.783], [5.919, 2.145, 11.581], [9.77, 0.496, 12.335], [0.245, 10.005, 6.136], [4.122, 2.795, 25.639], [5.235, 2.818, 22.046], [0.799, 6.348, 18.203], [1.681, 2.794, 25.7], [9.247, 1.017, 21.503], [2.83, 4.544, 25.274], [9.33, 8.043, 23.685], [4.911, 8.236, 17.813], [0.242, 6.293, 24.175], [9.371, 9.799, 25.635], [5.237, 6.298, 21.97], [2.772, 1.266, 19.728], [2.669, 2.817, 21.676], [6.45, 2.586, 18.312], [1.497, 0.327, 14.249], [9.37, 2.798, 25.638], [6.929, 2.796, 25.692], [2.829, 1.043, 25.273], [6.61, 1.046, 23.874], [7.968, 6.997, 20.784], [8.076, 4.545, 25.266], [3.797, 4.522, 21.566], [1.68, 9.792, 25.698], [0.243, 2.795, 24.169], [9.333, 1.052, 23.682], [1.303, 2.806, 20.105], [3.824, 1.025, 21.592], [0.114, 1.134, 19.974], [4.267, 3.601, 17.104], [5.516, 8.563, 12.455], [2.829, 8.042, 25.275], [5.279, 1.071, 20.188], [1.258, 6.274, 20.338], [5.491, 6.296, 24.165], [6.606, 4.546, 23.875], [8.077, 8.045, 25.267], [8.138, 9.113, 19.12], [6.591, 2.802, 20.394], [4.082, 1.046, 23.688], [2.658, 7.717, 19.87], [6.93, 6.296, 25.691], [4.123, 9.798, 25.645], [9.291, 8.233, 21.646], [4.081, 8.05, 23.688], [3.838, 8.052, 21.536], [8.079, 1.046, 25.265], [1.358, 1.045, 23.884], [0.245, 9.793, 24.168], [10.358, 6.277, 22.012], [9.223, 4.408, 21.569], [10.504, 9.854, 22.038], [5.492, 2.795, 24.166], [9.368, 0.344, 15.303], [2.668, 6.246, 21.881], [10.508, 4.494, 20.062], [1.356, 4.546, 23.888], [1.682, 6.293, 25.706], [4.125, 6.296, 25.642], [7.974, 9.792, 21.755], [6.93, 9.796, 25.693], [6.437, 6.621, 18.242], [2.762, 9.791, 21.458], [9.327, 4.551, 23.683], [4.078, 4.55, 23.685], [9.371, 6.295, 25.646], [8.037, 2.719, 21.836], [1.358, 8.04, 23.886], [6.566, 9.882, 20.296], [5.491, 9.796, 24.169], [6.274, 6.121, 20.188], [10.524, 2.798, 21.979], [6.607, 8.047, 23.876], [0.379, 4.342, 15.966], [8.97, 8.472, 16.63], [8.895, 7.111, 18.33], [8.078, 0.426, 17.44], [1.685, 2.843, 18.011], [5.986, 10.124, 18.107], [8.256, 1.76, 13.824], [7.692, 4.584, 20.187], [5.291, 0.64, 11.795], [6.802, 1.928, 15.802], [5.149, 4.416, 20.049], [4.701, 4.825, 14.608], [5.452, 8.357, 15.915], [3.172, 0.942, 16.064], [10.489, 7.973, 20.017], [4.306, 1.41, 17.956], [3.762, 6.724, 16.946], [1.53, 9.736, 19.348], [2.332, 4.972, 17.319], [7.48, 2.245, 11.781], [5.242, 9.774, 22.024], [0.641, 1.915, 16.177], [8.329, 4.014, 14.812], [4.088, 7.238, 14.705], [5.323, 8.123, 20.007], [0.659, 6.167, 12.805], [2.066, 6.368, 14.448], [10.549, 8.947, 15.241], [9.323, 2.163, 17.312], [1.286, 1.868, 12.413], [0.145, 4.241, 11.399], [0.618, 10.192, 17.212], [6.49, 3.956, 16.527], [2.529, 4.683, 19.779], [3.464, 9.622, 18.146], [2.909, 2.714, 13.925]]}, "run_times": ["melt and quench of 2 cells with the learned potential PET-MAD, 64 runs (180 atoms): 2,198 to 5,347 s each on 4 vCPUs (AMD EPYC, Intel Xeon).", "r²SCAN relaxation, 127 runs (180 atoms): 214 to 1,680 s each on 16 vCPUs (AMD EPYC, Intel Xeon).", "HSE06 single point, 4 runs (180 atoms): 546 to 1,137 s each on 16 vCPUs (AMD EPYC, Intel Xeon)."]}